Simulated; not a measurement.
{"formula": "CrH", "space_group": "P6_3/mmc", "property": "relaxed structure and ground state", "method": {"name": "rev-vdW-DF2", "program": "VASP 6.6.1", "in_general": "The crystal is relaxed with density functional theory in VASP, a plane-wave PAW code, using rev-vdW-DF2, a nonlocal van der Waals functional, with spin. DFT starts from a learned potential's guess (PET-MAD or PET-OMat) where that lies near the starting structure, and from the starting structure too where the guess goes far. A few collinear magnetic orders are tried wherever a moment survives, and the relaxation keeps the starting symmetry unless such an order lowers it. All this is at 0 K, for perfectly ordered crystals, without zero-point energy, spin–orbit coupling or a Hubbard U. VASP gives the energies, forces and stresses, and our own optimiser moves the atoms and the cell, with the stress corrected for the finite cutoff."}, "structure": {"cell": {"a": 2.661, "c": 4.325}, "sites": [["Cr", "2c", "1/3", "2/3", 0.25], ["H", "2a", 0, 0, 0]], "relaxed_in": "rev-vdW-DF2", "starting_structure": "a calculated one from the Alexandria database", "before_relaxation": {"space_group": "P6_3/mmc", "cell": {"a": 2.67, "c": 4.35}, "sites": [["Cr", "2c", "1/3", "2/3", 0.25], ["H", "2a", 0, 0, 0]]}}, "values": {"volume_Å3_per_atom": 6.63, "density_g_per_cm3": 6.64, "formation_energy_eV_per_atom": -0.01, "band_gap_eV": 0.0, "magnetic_order": "none"}, "notes_on_the_results": {"notes": ["Relaxed CrH: space group P6_3/mmc, 4 atoms in the primitive cell, 6.63 Å³ per atom, 6.64 g/cm³", "Neighbours: Cr has 6 H at 1.88 Å and 12 Cr (6 at 2.65 and 6 at 2.66 Å) [distorted CrH₆ trigonal prism]. H has 6 Cr at 1.88 Å.", "Formation energy: −0.010 eV per atom, from antiferromagnetic bcc Cr (space group Im-3m) and H₂ molecules.", "Magnetism: no moments. No lower state came from starting with parallel or opposed spins.", "Band gap (rev-vdW-DF2): none, so it is a metal. The density of states at the Fermi level, averaged over about 0.1 eV, is 0.53 per eV per atom."]}, "run_times": {"this_calculation": ["VASP, rev-vdW-DF2 single point, 16 runs (light settings): from 19 s (4 atoms, 245 k-points, spin-polarised) to 2.5 min (8 atoms, 504 k-points, spin-polarised) on 16 vCPUs, summing to 15 min.", "VASP, rev-vdW-DF2 single point, 3 runs (16 atoms, 288 k-points, spin-polarised, light settings): 1.7 to 2.5 min each on 32 vCPUs, summing to 6.4 min.", "The learned potential PET-OMat, finite-difference Hessian to precondition DFT's relaxation, 2 runs (4 atoms): 7 to 8 s each on 4 vCPUs (Intel Xeon).", "VASP, rev-vdW-DF2 relaxation, 2 runs (4 atoms, 4 steps): 40 s (847 k-points) and 96 s (4,800 k-points) on 16 vCPUs.", "VASP, rev-vdW-DF2 single point with band energies (4 atoms, 2,025 k-points, bands at 316 k-points): 26 s on 16 vCPUs (AMD EPYC).", "Together these used 8.1 vCPU-hours."]}}